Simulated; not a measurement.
{"material": "ScNiGa₂ on CdZnTe₂(110)", "family": "metallic compounds on III–V and II–VI semiconductors", "design": {"semiconductor": "CdZnTe2", "face": "(110)", "contact": "ScNiGa2"}, "name": "ScNiGa₂ on CdZnTe₂(110)", "semiconductor": "CdZnTe2", "semiconductor_face": "(110)", "contact": "ScNiGa2", "contact_structure": "relaxed from COD 1522446", "contact_space_group": "Cmcm", "spin": "none, so any magnetic order is left out", "terminating_element": null, "segregated_element": null, "method": "Periodic cells of alternating semiconductor and contact, each with two interfaces and its own orientation of the contact, which takes the strain. The learned potential PET-MAD chose each cell's endings and arrangement. Our DFT code then relaxed all but the semiconductor's middle in r²SCAN (PAW, 480 eV). A barrier joins r²SCAN's Fermi level to the bulk's HSE06 band edges through the electrostatic potential in that middle, with spin–orbit coupling in the valence edge. It and the interface energy are means of the cell's two interfaces. The interface energy is against the bulk semiconductor and the strained contact, whose strain energy is the learned potential's, at the chemical potentials given, which are in the middle of any range that is left free, and against the pure element for any added atoms. That with no reservoir has each cell at the potentials that favour it least, of those that the two crystals allow with the difference between the two mixed elements held as given. A relaxation has settled once its forces are under 0.12 eV/Å and the next step promises under 0.03 eV, or once they are under 0.35 eV/Å and two steps have gained under 0.03 eV.", "check_against_measurements": {"summary": "This method failed its comparison with measurements on such contacts. Against 47 published barriers of cleanly laid contacts on III–V crystals, nearly all pure metals and two on an antimony-covered face, it was 0.30 eV off (root mean square), and 0.19 eV too low on average. The difference between two contacts on one crystal was 0.22 eV off, which is worse than the 0.17 eV of predicting none, though the difference between two semiconductors under one metal did beat that. These compounds, the ordered alloys and interface energies are unchecked. So these values are this method's, and aren't known to be a real contact's.", "properties": {}}, "notes": ["every interface is clean and at 0 K; the search lets the outer 3 to 4 Å of each crystal mix, which for a reactive metal can take up most or all of the contact, as that may be only 11 Å thick", "the search is short and can miss the lowest arrangement, and the barriers have no image lowering or band bending", "the k-mesh is shifted to leave out the zone's centre, so states at a band's very edge aren't sampled; a negative barrier means that the Fermi level lies in the band, and its size is rough", "VASP supplied the band edges' small steps from the k-mesh to the true extrema, and the spin–orbit shift", "the two mixed elements' chemical potentials differ as the energies of formation of CdTe and ZnTe do, or as nearly as the contact allows", "CdZnTe₂ is an ordered crystal, which stands for the alloy with equal parts", "a parent compound's calculated gap is 0.2 to 0.4 eV too narrow, so this crystal's is probably narrower than the real alloy's", "the comparison with measurements above has no II–VI crystal; in a separate one, electron barriers on ZnS, ZnTe and CdTe were nearly 0.4 eV too low"], "caution": "Some of these results are doubtful; see the notes after them.", "electron_barrier_eV": 0.35, "hole_barrier_eV": 1.13, "hse06_band_gap_eV": 1.48, "interface_energy_J_per_m2": 0.52, "interface_energy_with_no_reservoir_J_per_m2": 1.61, "values_are": "means over the cells", "cells_without_a_result": 0, "barrier_standard_error_eV": 0.14, "barrier_standard_error_is": "from these cells' scatter", "chemical_potentials_against_the_elements_eV": {"Cd": -0.56, "Zn": -0.56, "Te": -0.56, "Sc": -0.93, "Ni": -0.93, "Ga": -0.46}, "cells": [{"contact_face": "(001)", "contact_strains_percent": [5.9, -6.0], "area_angstrom2": 57.0, "formula": "Cd12Ga30Ni17Sc19Te28Zn11", "electron_barrier_eV": 0.49, "hole_barrier_eV": 0.99, "interface_energy_J_per_m2": 0.26, "rough_electron_barriers_at_the_semiconductors_upper_and_lower_faces_from_the_field_in_its_middle_eV": [0.34, 0.64], "k_mesh": [4, 4, 1], "largest_force_eV_per_angstrom": 0.048, "relaxation_settled": true, "thickest_mixed_layer_angstrom": 2.1, "contact_atoms": 66, "contact_atoms_over_3.6_angstrom_from_the_semiconductors": 44, "structure_from_the_learned_potential": {"lattice_angstrom": [[4.468, 6.376, 0.0], [-4.468, 6.376, 0.0], [0.165, 0.199, 47.7]], "species": ["Sc", "Sc", "Sc", "Ni", "Ni", "Ni", "Ga", "Ga", "Ga", "Ga", "Ga", "Ga", "Ni", "Ni", "Sc", "Sc", "Sc", "Te", "Te", "Te", "Te", "Te", "Cd", "Cd", "Zn", "Te", "Zn", "Te", "Te", "Cd", "Te", "Cd", "Zn", "Te", "Zn", "Te", "Te", "Cd", "Te", "Cd", "Zn", "Te", "Zn", "Te", "Te", "Cd", "Te", "Cd", "Zn", "Te", "Zn", "Te", "Te", "Cd", "Te", "Cd", "Zn", "Te", "Zn", "Te", "Cd", "Cd", "Te", "Te", "Te", "Te", "Sc", "Te", "Sc", "Ni", "Sc", "Sc", "Ni", "Ni", "Zn", "Ga", "Ga", "Ga", "Ga", "Ga", "Ga", "Sc", "Sc", "Ni", "Sc", "Ni", "Ni", "Ga", "Ga", "Ga", "Ga", "Ga", "Ga", "Sc", "Sc", "Sc", "Ni", "Ni", "Ni", "Ga", "Ga", "Ga", "Ga", "Ga", "Ga", "Sc", "Sc", "Sc", "Ni", "Ni", "Ni", "Ga", "Ga", "Ga", "Ga", "Ga", "Ga"], "cartesian_positions_angstrom": [[2.9, 7.596, -17.9], [-1.572, 5.394, -17.897], [-1.563, 9.671, -17.883], [0.97, 9.686, -17.85], [0.946, 5.414, -17.824], [-3.515, 7.585, -17.78], [0.366, 7.576, -16.541], [0.362, 11.773, -16.535], [0.485, 3.344, -16.427], [2.412, 5.538, -15.98], [-2.024, 7.426, -15.952], [-2.043, 3.31, -15.948], [1.843, 7.62, -14.732], [-2.638, 5.359, -14.695], [-0.111, 1.203, -14.658], [-0.335, 9.676, -14.651], [-0.128, 5.426, -14.548], [2.532, 5.56, -13.247], [-2.016, 7.466, -13.181], [-2.213, 3.262, -13.14], [0.002, 5.087, -10.166], [0.001, 11.468, -10.129], [-2.232, 3.545, -9.655], [2.234, 3.598, -9.524], [-4.475, 6.35, -7.831], [-2.234, 7.817, -7.805], [0.004, 6.34, -7.849], [2.228, 7.835, -7.824], [0.0, 11.288, -5.585], [2.234, 3.188, -5.585], [0.0, 4.912, -5.585], [2.234, 9.564, -5.585], [-4.468, 6.376, -3.351], [-2.234, 7.841, -3.351], [0.0, 6.376, -3.351], [2.234, 7.841, -3.351], [0.0, 11.288, -1.117], [2.234, 3.188, -1.117], [0.0, 4.912, -1.117], [2.234, 9.564, -1.117], [-4.468, 6.376, 1.117], [-2.234, 7.841, 1.117], [0.0, 6.376, 1.117], [2.234, 7.841, 1.117], [0.0, 11.288, 3.351], [2.234, 3.188, 3.351], [0.0, 4.912, 3.351], [2.234, 9.564, 3.351], [-4.468, 6.376, 5.585], [-2.234, 7.841, 5.585], [0.0, 6.376, 5.585], [2.234, 7.841, 5.585], [0.011, 11.298, 7.816], [2.252, 3.192, 7.799], [0.003, 4.907, 7.836], [2.235, 9.573, 7.784], [-4.424, 6.416, 10.006], [2.232, 7.785, 9.995], [-0.007, 6.36, 10.061], [-2.201, 7.869, 10.073], [-2.234, 3.38, 11.888], [2.269, 3.358, 12.157], [0.048, 11.434, 12.258], [-0.024, 4.99, 12.374], [-2.336, 8.19, 14.717], [1.95, 9.296, 14.879], [-3.628, 5.632, 15.206], [2.428, 5.69, 15.227], [0.132, 3.967, 15.284], [-3.343, 7.752, 17.016], [-1.367, 9.871, 17.06], [2.996, 7.723, 17.158], [1.192, 9.98, 17.162], [0.999, 5.6, 17.298], [-1.416, 5.674, 17.382], [-3.91, 5.69, 18.128], [0.473, 7.796, 18.162], [0.501, 3.434, 18.174], [-1.93, 7.804, 18.978], [2.618, 5.62, 19.046], [-1.865, 3.465, 19.059], [0.016, 5.64, 20.16], [0.025, 9.88, 20.173], [-2.535, 5.642, 20.226], [-0.002, 1.376, 20.234], [1.926, 3.534, 20.233], [1.916, 7.728, 20.262], [-1.927, 7.762, 21.512], [-1.933, 3.517, 21.554], [2.534, 5.627, 21.556], [0.5, 7.758, 22.175], [0.508, 3.517, 22.174], [0.513, 11.998, 22.174], [3.061, 7.755, 23.466], [-1.407, 9.875, 23.459], [-1.406, 5.641, 23.466], [-3.346, 7.759, 23.455], [1.118, 9.884, 23.47], [1.12, 5.632, 23.482], [0.512, 7.756, 24.732], [0.522, 3.505, 24.734], [-3.951, 5.635, 24.733], [-1.915, 7.761, 25.398], [-1.909, 3.51, 25.383], [2.561, 5.629, 25.4], [0.008, 1.387, 26.661], [0.008, 9.879, 26.657], [0.011, 5.624, 26.664], [1.942, 7.759, 26.672], [1.944, 3.507, 26.689], [-2.524, 5.634, 26.677], [-1.933, 7.75, 27.95], [-1.909, 3.507, 27.91], [2.547, 5.642, 27.942], [0.497, 7.741, 28.604], [0.501, 3.503, 28.647], [0.499, 12.027, 28.609]]}, "structure_relaxed_in_r2scan": {"lattice_angstrom": [[4.468, 6.376, 0.0], [-4.468, 6.376, 0.0], [0.153, 0.198, 47.724]], "species": ["Sc", "Sc", "Sc", "Ni", "Ni", "Ni", "Ga", "Ga", "Ga", "Ga", "Ga", "Ga", "Ni", "Ni", "Sc", "Sc", "Sc", "Te", "Te", "Te", "Te", "Te", "Cd", "Cd", "Zn", "Te", "Zn", "Te", "Te", "Cd", "Te", "Cd", "Zn", "Te", "Zn", "Te", "Te", "Cd", "Te", "Cd", "Zn", "Te", "Zn", "Te", "Te", "Cd", "Te", "Cd", "Zn", "Te", "Zn", "Te", "Te", "Cd", "Te", "Cd", "Zn", "Te", "Zn", "Te", "Cd", "Cd", "Te", "Te", "Te", "Te", "Sc", "Te", "Sc", "Ni", "Sc", "Sc", "Ni", "Ni", "Zn", "Ga", "Ga", "Ga", "Ga", "Ga", "Ga", "Sc", "Sc", "Ni", "Sc", "Ni", "Ni", "Ga", "Ga", "Ga", "Ga", "Ga", "Ga", "Sc", "Sc", "Sc", "Ni", "Ni", "Ni", "Ga", "Ga", "Ga", "Ga", "Ga", "Ga", "Sc", "Sc", "Sc", "Ni", "Ni", "Ni", "Ga", "Ga", "Ga", "Ga", "Ga", "Ga"], "cartesian_positions_angstrom": [[2.89, 7.604, -17.948], [-1.571, 5.389, -17.943], [-1.55, 9.682, -17.952], [0.987, 9.684, -17.857], [0.962, 5.415, -17.843], [-3.508, 7.58, -17.807], [0.353, 7.581, -16.564], [0.362, 11.772, -16.549], [0.511, 3.323, -16.452], [2.422, 5.548, -16.012], [-2.033, 7.428, -15.983], [-2.002, 3.312, -15.969], [1.82, 7.628, -14.737], [-2.658, 5.367, -14.686], [-0.128, 1.184, -14.677], [-0.37, 9.675, -14.693], [-0.139, 5.439, -14.648], [2.44, 5.531, -13.271], [-2.058, 7.48, -13.193], [-2.216, 3.279, -13.178], [0.014, 5.081, -10.133], [0.024, 11.459, -10.102], [-2.214, 3.542, -9.627], [2.25, 3.598, -9.521], [-4.466, 6.345, -7.831], [-2.227, 7.817, -7.795], [0.01, 6.339, -7.848], [2.24, 7.828, -7.808], [0.0, 11.288, -5.585], [2.234, 3.188, -5.585], [0.0, 4.912, -5.585], [2.234, 9.564, -5.585], [-4.468, 6.376, -3.351], [-2.234, 7.841, -3.351], [0.0, 6.376, -3.351], [2.234, 7.841, -3.351], [0.0, 11.288, -1.117], [2.234, 3.188, -1.117], [0.0, 4.912, -1.117], [2.234, 9.564, -1.117], [-4.468, 6.376, 1.117], [-2.234, 7.841, 1.117], [0.0, 6.376, 1.117], [2.234, 7.841, 1.117], [0.0, 11.288, 3.351], [2.234, 3.188, 3.351], [0.0, 4.912, 3.351], [2.234, 9.564, 3.351], [-4.468, 6.376, 5.585], [-2.234, 7.841, 5.585], [0.0, 6.376, 5.585], [2.234, 7.841, 5.585], [0.009, 11.301, 7.806], [2.247, 3.189, 7.816], [-0.001, 4.906, 7.818], [2.229, 9.566, 7.801], [-4.423, 6.405, 10.015], [2.231, 7.787, 9.993], [-0.013, 6.358, 10.05], [-2.205, 7.875, 10.074], [-2.25, 3.381, 11.908], [2.236, 3.349, 12.198], [0.028, 11.431, 12.253], [-0.035, 4.999, 12.338], [-2.322, 8.184, 14.726], [1.959, 9.298, 14.881], [-3.568, 5.616, 15.271], [2.454, 5.669, 15.225], [0.142, 3.963, 15.326], [-3.353, 7.78, 17.026], [-1.365, 9.873, 17.073], [3.004, 7.719, 17.149], [1.174, 9.95, 17.187], [1.036, 5.611, 17.293], [-1.366, 5.674, 17.357], [-3.886, 5.69, 18.147], [0.483, 7.781, 18.204], [0.498, 3.449, 18.186], [-1.909, 7.79, 18.981], [2.63, 5.618, 19.04], [-1.851, 3.463, 19.061], [0.013, 5.635, 20.208], [0.027, 9.902, 20.169], [-2.542, 5.634, 20.234], [0.013, 1.367, 20.227], [1.916, 3.521, 20.218], [1.924, 7.729, 20.26], [-1.92, 7.751, 21.526], [-1.928, 3.515, 21.571], [2.54, 5.626, 21.558], [0.496, 7.77, 22.169], [0.503, 3.51, 22.171], [0.499, 11.998, 22.176], [3.057, 7.754, 23.46], [-1.417, 9.873, 23.449], [-1.401, 5.639, 23.443], [-3.346, 7.758, 23.449], [1.112, 9.879, 23.468], [1.13, 5.632, 23.474], [0.505, 7.756, 24.742], [0.518, 3.505, 24.753], [-3.95, 5.635, 24.746], [-1.924, 7.752, 25.389], [-1.914, 3.517, 25.378], [2.559, 5.624, 25.391], [-0.002, 1.388, 26.644], [0.003, 9.878, 26.633], [0.002, 5.627, 26.632], [1.926, 7.754, 26.686], [1.935, 3.502, 26.706], [-2.542, 5.633, 26.696], [-1.936, 7.746, 27.955], [-1.918, 3.503, 27.92], [2.543, 5.641, 27.944], [0.478, 7.735, 28.61], [0.483, 3.501, 28.646], [0.482, 12.031, 28.62]]}}, {"contact_face": "(001)", "contact_strains_percent": [3.2, -3.5], "area_angstrom2": 114.0, "formula": "Cd24Ga48Ni29Sc33Te52Zn24", "electron_barrier_eV": 0.2, "hole_barrier_eV": 1.27, "interface_energy_J_per_m2": 0.78, "rough_electron_barriers_at_the_semiconductors_upper_and_lower_faces_from_the_field_in_its_middle_eV": [0.26, 0.15], "k_mesh": [4, 2, 1], "largest_force_eV_per_angstrom": 0.081, "relaxation_settled": true, "thickest_mixed_layer_angstrom": 0.6, "contact_atoms": 110, "contact_atoms_over_3.6_angstrom_from_the_semiconductors": 76, "structure_from_the_learned_potential": {"lattice_angstrom": [[4.468, 6.376, 0.0], [-13.403, 6.376, 0.0], [-4.949, 1.284, 43.547]], "species": ["Ni", "Sc", "Sc", "Sc", "Sc", "Sc", "Ni", "Ni", "Ni", "Sc", "Ni", "Ni", "Ga", "Ga", "Ga", "Ga", "Ga", "Ga", "Ga", "Ga", "Ga", "Ga", "Ga", "Ga", "Ni", "Sc", "Ni", "Ni", "Sc", "Sc", "Ni", "Sc", "Sc", "Ni", "Sc", "Zn", "Zn", "Te", "Te", "Zn", "Sc", "Te", "Te", "Te", "Te", "Te", "Te", "Cd", "Cd", "Cd", "Cd", "Zn", "Te", "Zn", "Te", "Zn", "Te", "Zn", "Te", "Te", "Cd", "Te", "Cd", "Te", "Cd", "Te", "Cd", "Zn", "Te", "Zn", "Te", "Zn", "Te", "Zn", "Te", "Te", "Cd", "Te", "Cd", "Te", "Cd", "Te", "Cd", "Zn", "Te", "Zn", "Te", "Zn", "Te", "Zn", "Te", "Te", "Cd", "Te", "Cd", "Te", "Cd", "Te", "Cd", "Zn", "Te", "Zn", "Te", "Zn", "Te", "Zn", "Te", "Te", "Cd", "Te", "Cd", "Te", "Cd", "Te", "Cd", "Zn", "Zn", "Te", "Te", "Zn", "Zn", "Te", "Te", "Cd", "Te", "Cd", "Te", "Cd", "Te", "Te", "Te", "Te", "Te", "Sc", "Sc", "Cd", "Te", "Zn", "Ni", "Ni", "Sc", "Ni", "Sc", "Sc", "Ni", "Sc", "Ni", "Sc", "Sc", "Ni", "Ga", "Ga", "Ga", "Ga", "Ga", "Ga", "Ga", "Ga", "Ga", "Ga", "Ga", "Ga", "Ni", "Sc", "Ni", "Sc", "Sc", "Ni", "Sc", "Sc", "Ni", "Ni", "Sc", "Ni", "Ga", "Ga", "Ga", "Ga", "Ga", "Ga", "Ga", "Ga", "Ga", "Ga", "Ga", "Ga", "Sc", "Sc", "Sc", "Sc", "Sc", "Sc", "Ni", "Ni", "Ni", "Ni", "Ni", "Ni", "Ga", "Ga", "Ga", "Ga", "Ga", "Ga", "Ga", "Ga", "Ga", "Ga", "Ga", "Ga"], "cartesian_positions_angstrom": [[-9.96, 8.448, -17.516], [0.484, 1.621, -17.499], [2.765, 4.88, -17.499], [-7.702, 6.948, -17.471], [-5.434, 10.197, -17.463], [-4.643, 2.794, -17.436], [-4.727, 7.456, -17.423], [-7.772, 11.664, -17.446], [0.433, 6.392, -17.425], [-2.439, 5.916, -17.405], [-7.015, 4.264, -17.39], [-1.805, 3.194, -17.388], [-0.008, 4.353, -16.22], [-5.321, 5.483, -16.141], [-8.341, 9.669, -16.18], [-10.538, 6.471, -16.158], [-2.352, 1.193, -16.12], [-3.112, 8.712, -16.087], [-11.232, 9.236, -15.656], [-6.046, 8.249, -15.563], [-0.773, 7.257, -15.477], [-9.064, 12.475, -15.466], [-8.312, 4.995, -15.364], [-3.069, 4.008, -15.306], [-1.264, 5.173, -14.346], [-0.586, 2.464, -14.304], [-9.625, 10.497, -14.297], [-11.798, 7.239, -14.278], [-3.73, 6.764, -14.234], [-5.837, 3.543, -14.218], [-6.576, 6.258, -14.235], [-6.823, 10.914, -14.259], [-8.976, 7.762, -14.218], [-3.561, 2.016, -14.148], [1.448, 5.563, -14.153], [-0.747, 6.992, -12.905], [-8.881, 12.367, -12.771], [-11.22, 9.181, -12.758], [-6.53, 8.351, -12.691], [-7.847, 5.07, -12.624], [-2.332, 4.383, -12.337], [-2.76, 8.47, -12.113], [-2.211, 1.431, -12.085], [-4.424, 4.987, -10.19], [-0.208, 4.975, -10.157], [-8.969, 5.12, -10.145], [-8.868, 11.377, -10.144], [-6.645, 9.616, -10.043], [2.196, 3.433, -9.922], [-6.731, 3.461, -9.654], [-2.342, 3.17, -9.509], [-8.922, 6.462, -7.78], [-6.656, 7.855, -7.872], [-4.452, 6.347, -7.833], [-2.249, 7.825, -7.77], [-13.316, 6.312, -7.837], [-11.175, 7.904, -7.871], [-0.103, 6.276, -7.838], [-2.258, 1.241, -7.651], [-8.936, 4.912, -5.585], [-6.702, 9.564, -5.585], [-4.468, 4.912, -5.585], [-6.702, 3.188, -5.585], [-8.936, 11.288, -5.585], [2.234, 3.188, -5.585], [0.0, 4.912, -5.585], [-2.234, 3.188, -5.585], [-8.936, 6.376, -3.351], [-6.702, 7.841, -3.351], [-4.468, 6.376, -3.351], [-2.234, 7.841, -3.351], [-13.403, 6.376, -3.351], [-11.169, 7.841, -3.351], [0.0, 6.376, -3.351], [-2.234, 1.464, -3.351], [-8.936, 4.912, -1.117], [-6.702, 9.564, -1.117], [-4.468, 4.912, -1.117], [-6.702, 3.188, -1.117], [-8.936, 11.288, -1.117], [2.234, 3.188, -1.117], [0.0, 4.912, -1.117], [-2.234, 3.188, -1.117], [-8.936, 6.376, 1.117], [-6.702, 7.841, 1.117], [-4.468, 6.376, 1.117], [-2.234, 7.841, 1.117], [-13.403, 6.376, 1.117], [-11.169, 7.841, 1.117], [0.0, 6.376, 1.117], [-2.234, 1.464, 1.117], [-8.936, 4.912, 3.351], [-6.702, 9.564, 3.351], [-4.468, 4.912, 3.351], [-6.702, 3.188, 3.351], [-8.936, 11.288, 3.351], [2.234, 3.188, 3.351], [0.0, 4.912, 3.351], [-2.234, 3.188, 3.351], [-8.936, 6.376, 5.585], [-6.702, 7.841, 5.585], [-4.468, 6.376, 5.585], [-2.234, 7.841, 5.585], [-13.403, 6.376, 5.585], [-11.169, 7.841, 5.585], [0.0, 6.376, 5.585], [-2.234, 1.464, 5.585], [-8.948, 4.934, 7.77], [-6.718, 9.616, 7.758], [-4.447, 4.887, 7.871], [-6.717, 3.206, 7.779], [-8.938, 11.343, 7.88], [2.322, 3.153, 7.836], [0.008, 4.772, 7.698], [-2.267, 3.048, 7.932], [0.258, 6.646, 9.418], [-9.031, 6.524, 9.883], [-2.124, 7.656, 9.941], [-6.723, 7.869, 9.989], [4.372, 6.411, 10.135], [-4.516, 6.354, 10.096], [-11.256, 7.942, 10.19], [-2.243, 1.582, 10.343], [-6.332, 3.423, 11.593], [-8.77, 4.822, 11.841], [-6.608, 9.624, 12.148], [-8.853, 11.311, 12.438], [-10.822, 9.301, 12.679], [-4.708, 5.406, 12.647], [0.381, 4.413, 14.166], [-2.03, 1.361, 14.269], [-2.608, 8.878, 14.349], [-10.22, 6.994, 14.375], [-7.486, 5.542, 14.386], [-0.358, 7.184, 14.611], [-2.988, 4.317, 14.677], [-6.244, 8.526, 14.85], [-8.81, 12.38, 15.004], [-4.171, 9.606, 16.262], [-1.109, 5.349, 16.268], [-0.426, 2.622, 16.349], [-3.329, 2.214, 16.353], [-6.488, 11.128, 16.389], [-3.479, 6.884, 16.368], [-11.591, 7.448, 16.423], [1.84, 5.731, 16.435], [-6.266, 6.47, 16.439], [-8.672, 8.159, 16.498], [-5.644, 3.754, 16.545], [-9.265, 10.741, 16.744], [-8.066, 5.257, 17.419], [-0.547, 7.33, 17.5], [-11.044, 9.455, 17.575], [-2.751, 4.172, 17.614], [-13.235, 6.413, 17.709], [-5.664, 8.425, 17.798], [-2.898, 8.844, 18.303], [0.107, 4.584, 18.306], [-2.088, 1.425, 18.322], [-10.254, 6.717, 18.343], [-5.013, 5.706, 18.367], [-7.863, 9.884, 18.456], [-6.757, 4.463, 19.53], [-4.434, 2.92, 19.574], [0.682, 6.579, 19.557], [-7.413, 7.144, 19.615], [-2.178, 6.148, 19.606], [-9.703, 8.728, 19.584], [3.022, 5.046, 19.623], [-5.116, 10.449, 19.655], [-7.48, 11.928, 19.638], [-1.547, 3.403, 19.624], [0.802, 1.918, 19.66], [-4.463, 7.637, 19.724], [-5.073, 5.634, 20.929], [-2.79, 8.883, 20.912], [-8.01, 9.908, 20.965], [0.15, 4.607, 20.9], [-10.255, 6.759, 20.922], [-2.093, 1.401, 20.898], [-2.802, 4.172, 21.55], [-0.521, 7.36, 21.543], [-5.775, 8.455, 21.584], [-10.929, 9.486, 21.569], [-7.941, 5.243, 21.578], [-13.205, 6.303, 21.568], [-0.434, 2.632, 22.851], [1.822, 5.807, 22.835], [-3.402, 6.91, 22.84], [-8.599, 7.947, 22.901], [-5.621, 3.683, 22.868], [-6.353, 11.166, 22.883], [-6.296, 6.463, 22.878], [-4.061, 9.655, 22.868], [-9.272, 10.694, 22.881], [-1.111, 5.385, 22.843], [-11.522, 7.521, 22.863], [-3.327, 2.186, 22.856], [-2.789, 4.174, 24.139], [-0.535, 7.345, 24.126], [-5.743, 8.453, 24.179], [-10.953, 9.488, 24.174], [-7.95, 5.248, 24.178], [-13.182, 6.289, 24.155], [-5.047, 5.668, 24.796], [-2.834, 8.876, 24.826], [-7.998, 9.934, 24.843], [0.17, 4.594, 24.78], [-10.283, 6.758, 24.833], [-2.089, 1.38, 24.792]]}, "structure_relaxed_in_r2scan": {"lattice_angstrom": [[4.468, 6.376, 0.0], [-13.403, 6.376, 0.0], [-4.938, 1.284, 43.553]], "species": ["Ni", "Sc", "Sc", "Sc", "Sc", "Sc", "Ni", "Ni", "Ni", "Sc", "Ni", "Ni", "Ga", "Ga", "Ga", "Ga", "Ga", "Ga", "Ga", "Ga", "Ga", "Ga", "Ga", "Ga", "Ni", "Sc", "Ni", "Ni", "Sc", "Sc", "Ni", "Sc", "Sc", "Ni", "Sc", "Zn", "Zn", "Te", "Te", "Zn", "Sc", "Te", "Te", "Te", "Te", "Te", "Te", "Cd", "Cd", "Cd", "Cd", "Zn", "Te", "Zn", "Te", "Zn", "Te", "Zn", "Te", "Te", "Cd", "Te", "Cd", "Te", "Cd", "Te", "Cd", "Zn", "Te", "Zn", "Te", "Zn", "Te", "Zn", "Te", "Te", "Cd", "Te", "Cd", "Te", "Cd", "Te", "Cd", "Zn", "Te", "Zn", "Te", "Zn", "Te", "Zn", "Te", "Te", "Cd", "Te", "Cd", "Te", "Cd", "Te", "Cd", "Zn", "Te", "Zn", "Te", "Zn", "Te", "Zn", "Te", "Te", "Cd", "Te", "Cd", "Te", "Cd", "Te", "Cd", "Zn", "Zn", "Te", "Te", "Zn", "Zn", "Te", "Te", "Cd", "Te", "Cd", "Te", "Cd", "Te", "Te", "Te", "Te", "Te", "Sc", "Sc", "Cd", "Te", "Zn", "Ni", "Ni", "Sc", "Ni", "Sc", "Sc", "Ni", "Sc", "Ni", "Sc", "Sc", "Ni", "Ga", "Ga", "Ga", "Ga", "Ga", "Ga", "Ga", "Ga", "Ga", "Ga", "Ga", "Ga", "Ni", "Sc", "Ni", "Sc", "Sc", "Ni", "Sc", "Sc", "Ni", "Ni", "Sc", "Ni", "Ga", "Ga", "Ga", "Ga", "Ga", "Ga", "Ga", "Ga", "Ga", "Ga", "Ga", "Ga", "Sc", "Sc", "Sc", "Sc", "Sc", "Sc", "Ni", "Ni", "Ni", "Ni", "Ni", "Ni", "Ga", "Ga", "Ga", "Ga", "Ga", "Ga", "Ga", "Ga", "Ga", "Ga", "Ga", "Ga"], "cartesian_positions_angstrom": [[-9.977, 8.448, -17.487], [0.458, 1.621, -17.477], [2.731, 4.895, -17.47], [-7.718, 6.951, -17.474], [-5.454, 10.211, -17.482], [-4.664, 2.813, -17.455], [-4.736, 7.453, -17.433], [-7.796, 11.673, -17.453], [0.407, 6.41, -17.427], [-2.458, 5.923, -17.392], [-7.01, 4.273, -17.401], [-1.834, 3.199, -17.406], [-0.066, 4.376, -16.217], [-5.306, 5.471, -16.15], [-8.352, 9.683, -16.181], [-10.542, 6.452, -16.161], [-2.368, 1.209, -16.116], [-3.14, 8.736, -16.109], [-11.3, 9.257, -15.669], [-6.062, 8.235, -15.597], [-0.778, 7.253, -15.504], [-9.077, 12.476, -15.482], [-8.281, 5.018, -15.4], [-3.069, 3.987, -15.353], [-1.335, 5.198, -14.358], [-0.578, 2.451, -14.315], [-9.657, 10.486, -14.333], [-11.786, 7.232, -14.288], [-3.726, 6.75, -14.248], [-5.81, 3.534, -14.228], [-6.542, 6.266, -14.232], [-6.78, 10.875, -14.257], [-8.992, 7.75, -14.231], [-3.561, 2.022, -14.132], [1.431, 5.552, -14.172], [-0.803, 7.019, -12.953], [-8.898, 12.345, -12.847], [-11.218, 9.178, -12.77], [-6.587, 8.336, -12.664], [-7.781, 5.031, -12.656], [-2.368, 4.327, -12.395], [-2.79, 8.495, -12.114], [-2.222, 1.384, -12.082], [-4.4, 4.974, -10.135], [-0.182, 4.951, -10.106], [-8.962, 5.142, -10.15], [-8.842, 11.407, -10.155], [-6.636, 9.617, -10.065], [2.235, 3.448, -9.947], [-6.73, 3.484, -9.678], [-2.309, 3.136, -9.555], [-8.917, 6.461, -7.809], [-6.65, 7.863, -7.855], [-4.44, 6.35, -7.848], [-2.245, 7.845, -7.768], [-13.308, 6.325, -7.862], [-11.16, 7.916, -7.866], [-0.109, 6.283, -7.848], [-2.255, 1.248, -7.634], [-8.936, 4.912, -5.585], [-6.702, 9.564, -5.585], [-4.468, 4.912, -5.585], [-6.702, 3.188, -5.585], [-8.936, 11.288, -5.585], [2.234, 3.188, -5.585], [0.0, 4.912, -5.585], [-2.234, 3.188, -5.585], [-8.936, 6.376, -3.351], [-6.702, 7.841, -3.351], [-4.468, 6.376, -3.351], [-2.234, 7.841, -3.351], [-13.403, 6.376, -3.351], [-11.169, 7.841, -3.351], [0.0, 6.376, -3.351], [-2.234, 1.464, -3.351], [-8.936, 4.912, -1.117], [-6.702, 9.564, -1.117], [-4.468, 4.912, -1.117], [-6.702, 3.188, -1.117], [-8.936, 11.288, -1.117], [2.234, 3.188, -1.117], [0.0, 4.912, -1.117], [-2.234, 3.188, -1.117], [-8.936, 6.376, 1.117], [-6.702, 7.841, 1.117], [-4.468, 6.376, 1.117], [-2.234, 7.841, 1.117], [-13.403, 6.376, 1.117], [-11.169, 7.841, 1.117], [0.0, 6.376, 1.117], [-2.234, 1.464, 1.117], [-8.936, 4.912, 3.351], [-6.702, 9.564, 3.351], [-4.468, 4.912, 3.351], [-6.702, 3.188, 3.351], [-8.936, 11.288, 3.351], [2.234, 3.188, 3.351], [0.0, 4.912, 3.351], [-2.234, 3.188, 3.351], [-8.936, 6.376, 5.585], [-6.702, 7.841, 5.585], [-4.468, 6.376, 5.585], [-2.234, 7.841, 5.585], [-13.403, 6.376, 5.585], [-11.169, 7.841, 5.585], [0.0, 6.376, 5.585], [-2.234, 1.464, 5.585], [-8.942, 4.944, 7.762], [-6.714, 9.619, 7.787], [-4.448, 4.896, 7.842], [-6.714, 3.208, 7.808], [-8.936, 11.348, 7.863], [2.328, 3.144, 7.869], [0.015, 4.77, 7.686], [-2.275, 3.06, 7.946], [0.245, 6.661, 9.408], [-9.036, 6.533, 9.912], [-2.124, 7.658, 9.928], [-6.725, 7.877, 9.982], [4.376, 6.393, 10.158], [-4.526, 6.342, 10.111], [-11.261, 7.953, 10.206], [-2.239, 1.576, 10.327], [-6.314, 3.442, 11.583], [-8.762, 4.805, 11.817], [-6.618, 9.63, 12.172], [-8.867, 11.312, 12.446], [-10.874, 9.341, 12.747], [-4.652, 5.39, 12.586], [0.262, 4.456, 14.111], [-2.024, 1.311, 14.303], [-2.621, 8.909, 14.331], [-10.252, 6.989, 14.364], [-7.54, 5.564, 14.462], [-0.383, 7.233, 14.64], [-2.982, 4.293, 14.707], [-6.247, 8.511, 14.847], [-8.845, 12.319, 15.11], [-4.172, 9.601, 16.25], [-1.117, 5.359, 16.267], [-0.384, 2.617, 16.363], [-3.346, 2.224, 16.348], [-6.473, 11.122, 16.401], [-3.502, 6.869, 16.343], [-11.583, 7.446, 16.42], [1.831, 5.697, 16.438], [-6.245, 6.451, 16.465], [-8.664, 8.167, 16.498], [-5.653, 3.76, 16.545], [-9.304, 10.728, 16.862], [-8.096, 5.276, 17.399], [-0.552, 7.32, 17.505], [-11.096, 9.452, 17.577], [-2.723, 4.154, 17.66], [-13.246, 6.426, 17.734], [-5.638, 8.4, 17.814], [-2.904, 8.822, 18.301], [0.092, 4.58, 18.315], [-2.095, 1.437, 18.315], [-10.246, 6.718, 18.347], [-4.971, 5.688, 18.375], [-7.804, 9.87, 18.463], [-6.76, 4.462, 19.495], [-4.455, 2.921, 19.58], [0.659, 6.597, 19.545], [-7.401, 7.132, 19.586], [-2.179, 6.148, 19.633], [-9.691, 8.756, 19.526], [2.994, 5.063, 19.595], [-5.115, 10.461, 19.65], [-7.489, 11.935, 19.636], [-1.554, 3.402, 19.66], [0.783, 1.92, 19.679], [-4.456, 7.63, 19.748], [-5.074, 5.632, 20.929], [-2.779, 8.879, 20.917], [-8.025, 9.918, 20.956], [0.164, 4.608, 20.904], [-10.238, 6.781, 20.904], [-2.102, 1.4, 20.904], [-2.815, 4.16, 21.567], [-0.516, 7.357, 21.554], [-5.775, 8.453, 21.578], [-10.909, 9.485, 21.556], [-7.922, 5.232, 21.566], [-13.213, 6.288, 21.57], [-0.417, 2.623, 22.849], [1.836, 5.799, 22.849], [-3.396, 6.894, 22.834], [-8.573, 7.945, 22.908], [-5.607, 3.679, 22.873], [-6.339, 11.162, 22.87], [-6.28, 6.458, 22.872], [-4.053, 9.65, 22.856], [-9.261, 10.683, 22.892], [-1.102, 5.368, 22.842], [-11.505, 7.514, 22.844], [-3.316, 2.176, 22.871], [-2.778, 4.168, 24.165], [-0.541, 7.336, 24.139], [-5.742, 8.454, 24.17], [-10.956, 9.484, 24.166], [-7.95, 5.256, 24.167], [-13.169, 6.288, 24.152], [-5.05, 5.677, 24.805], [-2.842, 8.874, 24.818], [-7.984, 9.941, 24.841], [0.162, 4.586, 24.788], [-10.285, 6.775, 24.822], [-2.072, 1.385, 24.797]]}}], "notes_on_the_results": {"notes": ["in cell 1 the two interfaces together are rich in the semiconductor's anions, as the search could choose among a face's endings and add atoms; a real contact with fewer to draw on could have another barrier", "at electron barriers under 0.16 eV the Fermi level is inside r²SCAN's own conduction band, whose electrons may hold the barrier up", "in 1 of its 2 cells the two crystals have mixed, so the interface isn't abrupt: the barrier there is that of the mixed layer found, and not of the contact's own crystal and face, and the interface energy includes the heat of that reaction, as far as this thin cell and short search let it go", "the search could add or remove atoms at the chemical potentials given, as if from a reservoir, and the interface energy includes what that gained; had the two crystals been their only source, with pure elements left over or the alloy's proportions shifted, the same cells would give 1.61 J/m², or less if those elements reacted in turn"]}, "run_times": ["structure search with the learned potential PET-MAD, 2 runs (117 to 210 atoms): 839 to 1,459 s each on 16 vCPUs (AMD EPYC).", "r²SCAN relaxation in our DFT code (117 atoms): 178 s on 16 vCPUs (AMD EPYC).", "r²SCAN single point in our DFT code (117 atoms): 1,071 s on 16 vCPUs (AMD EPYC).", "r²SCAN relaxation in our DFT code (210 atoms): 285 s on 60 vCPUs (AMD EPYC).", "r²SCAN single point in our DFT code (210 atoms): 275 s on 60 vCPUs (AMD EPYC)."]}